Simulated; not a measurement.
{"formula": "NaLaCr2O8", "space_group": "I-4m2", "property": "electric field gradients and quadrupole couplings", "method": {"name": "r²SCAN", "program": "dft", "known_error": "In our tests on 74 crystals, 83 quadrupole couplings of various elements lay typically 10% from the measured ones, and within 25% four times in five, though small ones can be far off."}, "notes": ["The gradients are for atoms at rest. Vzz is the tensor's principal value of largest size. A coupling is the size of eQVzz/h, for the isotope's tabulated quadrupole moment Q (Stone, IAEA, INDC(NDS)-0833, 2021). A site's number counts its element's sites in the structure's order.", "The remaining notes are on the crystal's structure and ground state.", "In a chromate or an alkali metal's vanadate, the gap in r²SCAN can be too wide, as four were by 15 to 23% in our tests."], "values": {"sites": {"Na": {"Vzz_1e21_V_per_m2": 0.32, "asymmetry": 0.0, "Vzz_axis": "along c", "isotope": "23Na", "quadrupole_coupling_size_MHz": 0.796, "highest_NQR_line_MHz": 0.398}, "La": {"Vzz_1e21_V_per_m2": 0.89, "asymmetry": 0.0, "isotope": "139La", "quadrupole_coupling_size_MHz": 4.41, "highest_NQR_line_MHz": 0.945}, "Cr1": {"Vzz_1e21_V_per_m2": -0.83, "asymmetry": 0.0, "isotope": "53Cr", "quadrupole_coupling_size_MHz": 3.0, "highest_NQR_line_MHz": 1.5}, "Cr2": {"Vzz_1e21_V_per_m2": -2.93, "asymmetry": 0.0, "isotope": "53Cr", "quadrupole_coupling_size_MHz": 10.6, "highest_NQR_line_MHz": 5.31}, "O1": {"Vzz_1e21_V_per_m2": 3.84, "asymmetry": 0.04, "isotope": "17O", "quadrupole_coupling_size_MHz": 2.38, "highest_NQR_line_MHz": 0.714}, "O2": {"Vzz_1e21_V_per_m2": 3.16, "asymmetry": 0.41, "isotope": "17O", "quadrupole_coupling_size_MHz": 1.96, "highest_NQR_line_MHz": 0.569}}}, "structure": {"cell": {"a": 7.375, "c": 6.416}, "sites": [["Na", "2a", 0, 0, 0], ["La", "2c", 0, 0.5, 0.25], ["Cr", "2b", 0, 0, 0.5], ["Cr", "2d", 0, 0.5, 0.75], ["O", "8i", 0.1785, 0, 0.6519], ["O", "8i", 0.3253, 0, 0.0914]], "relaxed_in": "r²SCAN", "starting_structure": "a calculated one from the Alexandria database"}, "ground_state": {"method": "r²SCAN", "program": "dft", "energy_above_hull_meV_per_atom": 0, "magnetic_order": "none"}, "run_times": {"this_property": ["r²SCAN single point with electric field gradients (12 atoms, 6×6×6 k-mesh): 6 s on 4 vCPUs (AMD EPYC)."]}}